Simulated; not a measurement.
{"formula": "MoS2", "space_group": "P6_3/mmc", "property": "Bader charges", "method": {"name": "r²SCAN+rVV10, with Bader's analysis of the density", "program": "our DFT code", "known_error": "In our tests on over 100 crystals, our DFT code's and VASP's mean charges of an element differed by 0.01 e in the median, and by about 0.3 e at most, in perchlorates, where our DFT code's match a calculation with all the electrons."}, "notes": ["A Bader charge is not an oxidation state: in a salt it's usually smaller, and in an alloy it also counts how the atoms share the space.", "Our own script averages the atoms' charges, and gives any maximum of the density on a bond between two like atoms of a non-metal or metalloid to those atoms."], "caution": "The crystal's structure or ground state is in some doubt; see the notes after the results.", "values": {"mean_charges_e": {"Mo": 1.31, "S": -0.66}, "mean_basin_volumes_Å3": {"Mo": 12.4, "S": 20.9}}, "structure": {"cell": {"a": 3.173, "c": 12.435}, "sites": [["Mo", "2c", "1/3", "2/3", 0.25], ["S", "4f", "1/3", "2/3", 0.6249]], "relaxed_in": "r²SCAN+rVV10", "starting_structure": "a measured one from the Crystallography Open Database"}, "ground_state": {"method": "r²SCAN+rVV10", "program": "our DFT code", "energy_above_hull_meV_per_atom": 0, "magnetic_order": "none"}, "notes_on_the_results": {"notes": ["The remaining notes are on the crystal's structure and ground state.", "At its size, the gap in r²SCAN+rVV10 is typically 20 to 40% too narrow, by our tests, and can be under half the real one."]}, "run_times": {"this_property": ["Our DFT code, r²SCAN+rVV10 single point with Bader charges (6 atoms, 432 k-points): 6 s on 4 vCPUs (AMD EPYC)."]}}